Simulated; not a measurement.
{"formula": "RbLuAs2S7", "space_group": "C2", "property": "Bader charges", "method": {"name": "r²SCAN+rVV10, with Bader's analysis of the density", "program": "our DFT code", "known_error": "In our tests on over 100 crystals, our DFT code's and VASP's mean charges of an element differed by 0.01 e in the median, and by about 0.3 e at most, in perchlorates, where our DFT code's match a calculation with all the electrons."}, "notes": ["Sites are numbered by element in the order of the structure's list, and are given only where an element's atoms differ by 0.05 e or more.", "A Bader charge is not an oxidation state: in a salt it's usually smaller, and in an alloy it also counts how the atoms share the space.", "Our own script averages the atoms' charges, and gives any maximum of the density on a bond between two like atoms of a non-metal or metalloid to those atoms.", "The remaining notes are on the crystal's structure and ground state.", "The gap in r²SCAN+rVV10 is typically 20 to 30% too narrow, by our tests."], "structure": {"cell": {"a": 9.104, "b": 10.212, "c": 6.482, "beta": 98.76}, "sites": [["Rb", "2a", 0, 0, 0], ["Lu", "2b", 0, 0.6158, 0.5], ["As", "4c", 0.1964, 0.265, 0.5918], ["S", "2b", 0, 0.1283, 0.5], ["S", "4c", 0.1334, 0.4316, 0.7584], ["S", "4c", 0.162, 0.6425, 0.1934], ["S", "4c", 0.2012, 0.7907, 0.6816]], "relaxed_in": "r²SCAN+rVV10", "starting_structure": "a calculated one from the Open Quantum Materials Database"}, "values": {"mean_charges_e": {"Rb": 0.87, "Lu": 1.99, "As": 1.18, "S": -0.75}, "charges_of_unlike_sites_e": {"S1": -0.58, "S2": -0.78, "S3": -0.78, "S4": -0.77}, "mean_basin_volumes_Å3": {"Rb": 30.2, "Lu": 13.9, "As": 14.3, "S": 31.8}}, "ground_state": {"method": "r²SCAN+rVV10", "program": "our DFT code", "energy_above_hull_meV_per_atom": 53, "magnetic_order": "none"}, "run_times": {"this_property": ["Our DFT code, r²SCAN+rVV10 single point with Bader charges (11 atoms, 144 k-points): 10 s on 16 vCPUs (AMD EPYC)."]}}